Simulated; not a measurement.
{"formula": "TaCrB4", "space_group": "Immm", "property": "relaxed structure and formation energy", "method": {"name": "r²SCAN", "program": "dft", "known_error": "On magnetic metals in our tests, it missed measured formation enthalpies by 0.08 eV per atom and volumes by 2% on average. Its competing phases and elements may have used any of our builds. Put on one zero, their energies agreed within 0.13 meV per atom in nine of ten, but about one magnetic run in fifty ended in another state."}, "notes": ["A learned potential took the relaxation's first steps, and DFT finished it. No distortion of lower symmetry was looked for, except any that an order of spins or orbitals brings, so the crystal may be unstable against one.", "The values with spin–orbit coupling rest on a further run, with no atom moved and the spins started along c. All the others leave it out.", "The hull is built from a list of measured and predicted phases of these elements, in the same method. Most of those were relaxed by a learned potential and then loosely by DFT, which in a few left the potential's cell as it was.", "In our tests the cohesive energies of 22 transition metals missed by 0.4 eV per atom on average, and a compound carries its elements' errors in proportion.", "The states at the Fermi level are averaged over about 0.1 eV.", "The formation energy is relative to bcc Ta, antiferromagnetic bcc Cr and α-rhombohedral B.", "r²SCAN puts the magnetic metals Cr, Fe and Co too low in energy beside many of their compounds, so one that has been made can seem unstable, most of all where that element is among its competing phases. In our tests, the formation energies of CoSb, Co₂P, Zr₂Co, HfCo₂, FeGe, FeSi and Cr₃Si lay about 0.1 to 0.2 eV per atom above measured ones, but those of Pt's alloys with Cr or Fe (CrPt₃, FePt, FePt₃ and Fe₃Pt) lay about as far below.", "r²SCAN can give a metal moments that are too large, or that the real one lacks, and can choose the wrong order."], "caution": "Some of these results are doubtful; see the notes after them.", "structure": {"cell": {"a": 3.035, "b": 5.266, "c": 6.507}, "sites": [["Ta", "2a", 0, 0, 0], ["Cr", "2c", 0.5, 0.5, 0], ["B", "8l", 0, 0.3323, 0.2476]], "relaxed_in": "r²SCAN", "before_relaxation": {"source": "a calculated one from the Open Quantum Materials Database", "space_group": "Immm", "cell": {"a": 3.042, "b": 5.247, "c": 6.378}, "sites": [["Ta", "2a", 0, 0, 0], ["Cr", "2c", 0.5, 0.5, 0], ["B", "8l", 0, 0.3327, 0.2475]]}}, "values": {"formation_energy_eV_per_atom": -0.513, "energy_above_hull_meV_per_atom": 51, "cohesive_energy_eV_per_atom": 6.55, "band_gap_eV": 0.0, "states_at_fermi_level_per_eV_per_atom": 0.23, "unenhanced_sommerfeld_coefficient_mJ_per_K2_per_mol_of_atoms": 0.53, "density_g_per_cm3": 8.82, "volume_Å3_per_atom": 8.67, "magnetic_order": "antiferromagnetic", "kind_of_order_is_decided_in_this_method": true, "net_moment_μB_per_formula_unit": 0.0, "formation_energy_with_spin_orbit_eV_per_atom": -0.511, "band_gap_with_spin_orbit_eV": 0.0, "states_at_fermi_level_with_spin_orbit_per_eV_per_atom": 0.22, "dimensions_of_bonding": 3, "is_polar": false, "nearest_neighbours_Å": {"B–B": 1.75, "Cr–B": 2.38, "Ta–B": 2.38}, "neighbours": {"Ta": "12 B (4 at 2.38 and 8 at 2.40 Å), 2 Ta at 3.04 Å and 6 Cr (4 at 3.04 and 2 at 3.25 Å)", "Cr": "12 B (8 at 2.38 and 4 at 2.40 Å), 2 Cr at 3.04 Å and 6 Ta (4 at 3.04 and 2 at 3.25 Å)", "B": "3 B (2 at 1.75 and 1 at 1.77 Å), 3 Ta (1 at 2.38 and 2 at 2.40 Å) and 3 Cr (2 at 2.38 and 1 at 2.40 Å)"}, "lowest_mixture_of_other_formulas": [{"formula": "Ta5B12", "space_group": "R-3m", "share_of_atoms": 0.567, "formation_energy_eV_per_atom": -0.711, "structure_is_from": "our own calculations"}, {"formula": "CrB2", "space_group": "P6/mmm", "share_of_atoms": 0.3, "formation_energy_eV_per_atom": -0.351, "structure_is_from": "the Materials Project"}, {"formula": "CrB", "space_group": "I4_1/amd", "share_of_atoms": 0.133, "formation_energy_eV_per_atom": -0.424, "structure_is_from": "the Materials Project"}], "energy_above_that_mixture_meV_per_atom": 51}, "notes_on_the_results": {"notes": ["Another structure of this formula, one from the Materials Project in space group P6/mmm, lies 44 meV per atom below the crystal. That structure has a formation energy of −0.557 eV per atom and 8.6 Å³ per atom, and is listed with 6 atoms in its primitive cell. On its own mesh of k-points, that structure's gap is zero in r²SCAN.", "In its magnetic order, a distortion strains the crystal by up to 0.2%, which is averaged out in the structure that is given.", "Its electrons could fill whole bands, but these overlap the next by at least 0.83 eV."]}, "run_times": {"relaxation_and_ground_state": ["The learned potential PET-OMat, first guess at the structure, which DFT may not use (6 atoms): 8 s on 4 vCPUs (AMD EPYC).", "r²SCAN single point, 6 runs (6 atoms): from 10 s (192 k-points, spin-polarised) to 26 s (1,728 k-points, spin-polarised) on 4 vCPUs (Intel Xeon), summing to 97 s.", "r²SCAN single point, 9 runs (spin-polarised): from 6 s (12 atoms, 432 k-points, light settings) to 31 s (12 atoms, 960 k-points) on 16 vCPUs (Intel Xeon), summing to 2.5 min.", "r²SCAN relaxation, 4 runs (spin-polarised): from 8 s (6 atoms, 720 k-points, 6 steps) to 23 s (12 atoms, 960 k-points, 5 steps) on 16 vCPUs (Intel Xeon), summing to 57 s.", "r²SCAN single point with band energies (12 atoms, 960 k-points, bands at 614 k-points, spin-polarised): 64 s on 16 vCPUs (Intel Xeon).", "r²SCAN single point with density of states (12 atoms, 225 k-points, 1,800-point k-mesh for the density of states, spin-polarised): 26 s on 16 vCPUs (Intel Xeon).", "r²SCAN+SOC single point with density of states (12 atoms, 225 k-points, 1,800-point k-mesh for the density of states): 64 s on 16 vCPUs (Intel Xeon).", "Together these used 1.7 vCPU-hours."]}}